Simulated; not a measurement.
{"formula": "NbV2Al", "space_group": "Fm-3m", "property": "magnetic ground state among collinear orders", "method": {"name": "r²SCAN", "program": "dft", "known_error": "On insulators without a U in our tests, it told rightly whether a magnet has a net moment or is an antiferromagnet in 124 of 135, missed measured ordered moments by 0.4 μB on average, and gave an order to 9 of 22 that really have none. Its competing phases and elements may have used any of our builds. Put on one zero, their energies agreed within 0.13 meV per atom in nine of ten, but about one magnetic run in fifty ended in another state."}, "notes": ["The moments are spins alone, and a site's is that within a sphere whose radius is about 0.4 of its atom's shortest bond.", "In an intermetallic compound, boride, carbide or silicide of a transition metal, the gap in r²SCAN can be too wide as well as too narrow."], "caution": "Some of these results are doubtful; see the notes after them.", "values": {"magnetic_order": "antiferromagnetic", "kind_of_order_is_decided_in_this_method": true, "net_moment_μB_per_formula_unit": 0.0, "site_moments_μB": {"V": [2.1, -2.1]}, "list_of_orders": [{"order": "the ground state's order (spins opposed in all of the V–V pairs at 3.10 Å)", "energy_meV_per_magnetic_atom": -339}, {"order": "spins opposed in 1/3 of the V–V pairs at 3.10 Å (1.0 μB on V)", "energy_meV_per_magnetic_atom": -29}, {"order": "spins opposed in half of the V–V pairs at 3.10 Å (1.1 μB on V)", "energy_meV_per_magnetic_atom": -18.5}, {"order": "no moments", "energy_meV_per_magnetic_atom": 0}]}, "structure": {"cell": {"a": 6.282}, "sites": [["Nb", "4a", 0, 0, 0], ["V", "8c", 0.25, 0.25, 0.25], ["Al", "4b", 0.5, 0.5, 0.5]], "relaxed_in": "r²SCAN", "starting_structure": "a calculated one from the Alexandria database"}, "ground_state": {"method": "r²SCAN", "program": "dft", "energy_above_hull_meV_per_atom": 0}, "notes_on_the_results": {"notes": ["By their coarse meshes of k-points, the list's energies can be several meV off.", "Spins are opposed in all of the V–V pairs at 3.14 Å and in none at 4.44 Å. The spins form alternating (111) layers, 1.8 Å apart.", "This is the lowest state found from nine collinear starts. The list's distances and energies, per V, are from rougher runs with fewer k-points, on the structure relaxed from parallel spins. With the two compared states relaxed and with the full k-points, this state lies 367 meV per V below the state without moments. In the list, the states at −29, −18.5 and 0 are metals."]}}